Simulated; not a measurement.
{"formula": "Au3AsS3", "space_group": "R3c", "property": "large polarons", "method": {"name": "r²SCAN, by Fröhlich's model and Feynman's solution of it, from the band masses, the Born charges and the vibrations at Γ", "program": "dft", "known_error": "In our tests on six simple semiconductors and halides, the electrons' coupling lay within 20% of the value that follows from measurements in five (listed by Devreese, arXiv:cond-mat/0004497) and was half of it in CuCl (whose measured phonon we took from memory), and holes, edges of d or f bands and compounds of Pb, Bi or Po weren't tested."}, "notes": ["Spin–orbit coupling is left out. Where an edge is made of the levels of Au or As, other than s levels, it can change that carrier's mass severalfold, and the other values change with the mass.", "Masses are in electron masses, at the polar phonons' energy from each band edge, and α is the Fröhlich coupling. The model leaves out short-range forces, which can trap a carrier whatever its α.", "Here k is in the reciprocal vectors of the cell that is given.", "The remaining notes are on the crystal's structure and ground state.", "The gap in r²SCAN is typically 20 to 30% too narrow, by our tests."], "caution": "The crystal's structure or ground state is in some doubt; see the notes after the results.", "structure": {"cell": {"a": 10.879, "c": 9.099}, "sites": [["Au", "18b", 0.0421, 0.4485, 0], ["As", "6a", 0, 0, 0.1219], ["S", "18b", 0.2104, 0.0899, 0.4914]], "relaxed_in": "r²SCAN", "starting_structure": "a guess, made by putting other elements into another crystal's structure, and relaxing or resizing it with learned potentials"}, "values": {"electron_frohlich_coupling": 0.141, "electron_polaron_binding_meV": 3.6, "electron_polaron_mass_m_e": 0.39, "hole_frohlich_coupling": 0.239, "hole_polaron_binding_meV": 6.1, "hole_polaron_mass_m_e": 1.2, "mean_longitudinal_polar_phonon_meV": 26}, "ground_state": {"method": "r²SCAN", "program": "dft", "energy_above_hull_meV_per_atom": 25, "magnetic_order": "none"}, "notes_on_the_results": {"notes": ["ε∞ is 8.58 and ε₀ is 9.33, and 1/ε∞ − 1/ε₀, as a mean over directions, is 0.00925. The longitudinal polar modes that screen most lie between 8 and 44 meV. One mean stands for them only roughly.", "Electrons, at a point near k = (0, 0, 0.52): the conductivity mass is 0.38, and α uses ⟨√m⟩² = 0.39. Summed over the polar modes, α is 0.14, and with a mean phonon of 26 meV the length √(ħ/2mω) is 19.6 Å. The polaron is bound by 3.6 meV, and its mass is 0.39. Another valley at a point near k = (0.42, 0, 0.13), 0.09 eV further from the gap, is left out.", "Holes, at Γ: the conductivity mass is 1.1, and α uses ⟨√m⟩² = 1.1. Summed over the polar modes, α is 0.24, and with a mean phonon of 26 meV the length √(ħ/2mω) is 11.6 Å. The polaron is bound by 6.1 meV, and its mass is 1.2.", "The remaining notes are on the crystal's structure and ground state.", "Learned potentials relaxed some other structures of this formula and put them higher, and DFT didn't calculate them, so one may still be lower."]}, "run_times": {"this_property": ["r²SCAN DFPT Γ-point phonons, permittivity and Born charges with their ground state (14 atoms, 54 k-points, further k-points of its own for the field's response): 2.0 min on 16 vCPUs (Intel Xeon).", "r²SCAN single point with band energies, 2 runs (14 atoms, 54 k-points): 23 s (bands at 71 k-points) and 25 s (bands at 56 k-points) on 16 vCPUs (Intel Xeon).", "r²SCAN single point with band energies, 4 runs (14 atoms, 54 k-points): from 7 s (bands at 1 k-point) to 22 s (bands at 11 k-points) on 4 vCPUs, summing to 70 s.", "Together these used 49 vCPU-minutes."]}}